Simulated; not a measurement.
{"formula": "ZnNi2O4", "space_group": "I4_1/a", "property": "Bader charges", "method": {"name": "r²SCAN+U (U = 2.4 eV on Ni), with Bader's analysis of the density", "program": "our DFT code", "known_error": "In our tests on over 100 crystals, our DFT code's and VASP's mean charges of an element differed by 0.01 e in the median, and by about 0.3 e at most, in perchlorates, where our DFT code's match a calculation with all the electrons."}, "notes": ["A Bader charge is not an oxidation state: in a salt it's usually smaller, and in an alloy it also counts how the atoms share the space.", "Our own script averages the atoms' charges, and gives any maximum of the density on a bond between two like atoms of a non-metal or metalloid to those atoms.", "The remaining notes are on the crystal's structure and ground state.", "In our tests on oxides, the gap in r²SCAN with a U missed measured ones by 0.5 eV on average, and was about as often too wide as too narrow.", "r²SCAN+U can choose the wrong magnetic order, or give one to a crystal that really has none."], "values": {"mean_charges_e": {"Zn": 1.35, "Ni": 1.47, "O": -1.07}, "mean_basin_volumes_Å3": {"Zn": 10.5, "Ni": 7.4, "O": 10.9}}, "structure": {"origin_choice": 2, "cell": {"a": 5.861, "c": 8.013}, "sites": [["Zn", "4a", 0, 0.25, 0.125], ["Ni", "8d", 0, 0, 0.5], ["O", "16f", 0.0225, 0.0224, 0.7356]], "relaxed_in": "r²SCAN+U (U = 2.4 eV on Ni)", "starting_structure": "a calculated one from the Materials Project"}, "ground_state": {"method": "r²SCAN+U", "program": "our DFT code", "energy_above_hull_meV_per_atom": 0, "magnetic_order": "ferromagnetic"}, "notes_on_the_results": {"notes": ["The remaining notes are on the crystal's structure and ground state.", "The crystal's relaxation began in space group P-1 with 14 atoms in the primitive cell, and ended within 0.03 Å of the higher symmetry of space group I4_1/a."]}, "run_times": {"this_property": ["Our DFT code, r²SCAN+U single point with Bader charges (14 atoms, 7×7×7 k-mesh, spin-polarised): 68 s on 16 vCPUs (AMD EPYC)."]}}